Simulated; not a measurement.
{"formula": "CHAgO2", "space_group": "Pccn", "property": "band gap", "method": {"name": "HSE06, without phonons or spin–orbit coupling, but for the values that name the coupling", "program": "dft", "known_error": "In our tests on crystals other than halides to which it gave 4 to 6 eV, HSE06 missed 14 measured band gaps by 0.4 eV on average, nearly always too narrow, and 28 edges of absorption by as much, either way."}, "notes": ["HSE06's band edges were sought on its k-mesh, at points where the ground state's bands lie at or near their edges, and where its own levels pointed to a narrower gap. So a place that symmetry doesn't fix is usually taken from those bands, and is only rough.", "Coordinates of k are in the reciprocal axes of the conventional cell."], "values": {"band_gap_eV": 4.25, "gap_type": "indirect", "valence_top_at": "zone-boundary point k = (0.5, 0.5, 0)", "conduction_bottom_at": "near k = (0, 0, 0.27)", "least_direct_gap_eV": 4.35, "least_direct_gap_at": "near k = (0.14, 0, 0.03)", "band_gap_with_spin_orbit_eV": 4.23}, "structure": {"cell": {"a": 6.695, "b": 10.389, "c": 6.544}, "sites": [["Ag", "8e", 0.1069, 0.1143, 0.0424], ["H", "8e", 0.1396, 0.6508, 0.0348], ["C", "8e", 0.098, 0.6185, 0.88], ["O", "8e", 0.0147, 0.1919, 0.7221], ["O", "8e", 0.1665, 0.5126, 0.8213]], "relaxed_in": "r²SCAN+rVV10", "starting_structure": "a calculated one from the Materials Cloud three-dimensional crystals database, as copied in the data set Massive Atomic Diversity"}, "ground_state": {"method": "r²SCAN+rVV10", "program": "dft", "energy_above_hull_meV_per_atom": 232, "band_gap_eV": 2.94, "magnetic_order": "none"}, "notes_on_the_results": {"notes": ["The gap with spin–orbit coupling is HSE06's, less the 0.02 eV that the coupling takes from the gap in r²SCAN on this structure."]}, "run_times": {"this_property": ["HSE06 single point with band energies (40 atoms, 24 k-points, bands at 7 k-points): 41 s on 16 vCPUs (AMD EPYC).", "r²SCAN single point (40 atoms, 24 k-points): 16 s on 4 vCPUs (AMD EPYC).", "r²SCAN single point (40 atoms, 90 k-points): 13 s on 16 vCPUs (AMD EPYC).", "r²SCAN single point with band energies, 3 runs (40 atoms, 24 k-points): from 5 s (bands at 7 k-points) to 13 s (bands at 58 k-points) on 16 vCPUs, summing to 28 s.", "r²SCAN+SOC single point with band energies (40 atoms, 24 k-points, with a search for the band edges over many further k-points): 25 s on 16 vCPUs (AMD EPYC).", "Together these used 30 vCPU-minutes.", "Of these, the runs added for a study of the band edges with spin–orbit coupling (methods run: r²SCAN, r²SCAN+SOC) used 19 vCPU-minutes.", "A calculation may also rest on runs that weren't added for it."]}}